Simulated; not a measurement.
{"defect": "a vacancy of O", "passivant": "H", "place": "0.1 Å into the amorphous Al₂O₃ from interface 1, amorphous ZrO₂ under amorphous Al₂O₃", "stack": "amorphous ZrO₂ on amorphous Al₂O₃", "series": ["the passivants of one O vacancy (at O221, a vacancy of O) in a stack of amorphous ZrO₂ on amorphous Al₂O₃, by the passivant", "H at the O vacancy of amorphous ZrO₂ in a stack of amorphous ZrO₂ on amorphous Al₂O₃, by its depth at interface 1, amorphous ZrO₂ under amorphous Al₂O₃", "H, at the vacancy that O221 leaves in a stack of amorphous HfO₂ on amorphous Al₂O₃, and in stacks made from the same glass, by the share of Zr among Hf and Zr"], "model": "The clean cell has 250 atoms and is 11.0 × 11.0 Å in the plane. It repeats 12 Å of amorphous ZrO₂ and 11 Å of amorphous Al₂O₃, with no vacuum. The periodic stack has 12 Å of amorphous ZrO₂ and 11 Å of amorphous Al₂O₃, with two abrupt interfaces and no hydrogen. Both glasses were melted and quenched together, with walls to keep their cations from mixing, on the learned potential NEP89, and then annealed on the learned potential PET-MAD, while a restraint kept the layers from polarising along the normal. This one was chosen from 8 that r²SCAN relaxed, by their energies, gaps, built-in fields and odd coordinations. It was made with Hf, of which Zr then replaced all. r²SCAN aged it by keeping whichever of 294 local disturbances lowered it, and relaxed its atoms and its period at a fixed area. The glass rearranged a little on that replacement, with atoms moving by up to 1.3 Å. It is one model of many possible local structures.", "method": "Plane-wave PAW DFT in our DFT code, with waves that fade out about a cutoff of 510 eV and end at 561, the one k-point (¼, ¼, ¼) and 0.01 eV of Gaussian smearing. The meta-GGA r²SCAN and the screened hybrid HSE06 each relaxed all the atoms, at a fixed lattice. The learned potential PET-MAD, which knows no charge, relaxed 36 starts of the bare defect and 46 with the passivant, and proposed their forms. Rough neutral single points, and then the relaxed states' orbitals, suggested which charges could be stable with the Fermi level between about -0.2 and 5.4 eV on HSE06's scale below. No charge past ±4 was tried, nor past ±2 in a cell that differs from the clean one only by an O atom or an added H. r²SCAN relaxed the likeliest forms, and any that were built by rule, with the charge +2, +1, 0, −1 or −2 when bare and +4, +3, +2, +1, 0 or −1 with the passivant. In each charge that the bare defect or the passivated one held, it also relaxed any new form among the lowest two that another learned potential found from those forms and 32 or more distortions. For the bare and the passivated defect that search had two rounds, whose starts and forms are counted together, repeats included. The second had more and other distortions, and handed up to twice as many forms to r²SCAN. HSE06 relaxed the lowest of them, and further starts. Each charge's lowest state was then solved again with a free spin and a search for lower electronic states. A charge counts only if it stays at the defect, and its periodic images are removed by this study's own solution of Komsa and Pasquarello's model for layered dielectrics. The single points are only of the charges that HSE06 holds. So small a cell can't show a shallow level. A layer's band edges are calculated apart, in the same functional on a k-mesh, and lined up by the potential at its inner atoms. They are the bulk material's, and lack a thin layer's confinement, though a monolayer's are those of the lone sheet. A crystal's have r²SCAN's shift from spin–orbit coupling, which nothing else has, and a glass's lie in the tails of its bands. No energy has vibrations or temperature.", "known_errors": "Against 10 measured activation energies of H₂'s reaction with dangling bonds and of the H's loss, with zero-point terms, HSE06 was 0.35 eV off on average (16% of their size). That missed our marks, but beat predicting no change between like cases. The others' mean misses were: HISS 0.36 eV (17%), r²SCAN 0.39 eV (18%). At the Si and Ge of a channel, its barriers counted from H₂ in the gas were on average 0.33 eV too low (21%), and its energies to free an H atom 0.48 eV too high (18%). Some of the measured barriers count from H₂ dissolved in the oxide, which could move that first error by 0.1 eV (6%) either way. Those are all in Si, SiGe, SiC or SiO₂, and no other material's, passivant's or step's energy was checked. r²SCAN's anharmonic X–H stretches were on average 2.6% from 12 measured ones, some of them on free surfaces. That failed our check, as it did no better between like cases than predicting no change. Against 10 measured levels of dangling bonds at Si and SiC under SiO₂, HSE06 was 0.58 eV off on average (28% of the gap). That failed our check, as it did no better between like cases than predicting no change. On Si its +1/0 levels were on average 0.31 eV too low (28%), and its 0/−1 levels 0.13 eV too high (12%). On SiC those of a C adatom over a second-layer C, which may not be the measured centre, were 2.01 eV too high (62%). Against 46 measured levels of main-group defects in bulk crystals, placed in the middle of such stacks' channels, HSE06 gave a value for 43, and was 0.13 eV off on average (7% of the gap). That missed our marks, but beat predicting no change between like cases. Against 24 measured levels of transition metals placed likewise, HSE06 was 0.18 eV off on average (13% of the gap). That passed our check. Against 9 measured levels in insulators, which are less surely assigned, HSE06 gave a value for 7, and was 0.54 eV off on average (8% of the insulator's calculated gap), mostly too low. That missed our marks, but beat predicting no change between like cases. Against 36 measured valence offsets at insulators, HSE06 was 0.73 eV off on average (36% of their size), mostly too low. That missed our marks, but beat predicting no change between like cases. HSE06's isotropic hyperfine couplings were a median of 22% from 9 measured ones. That missed our marks, but beat predicting no change between like cases. A 4×4 k-mesh moved r²SCAN's formation energies of seven defects by up to 0.03 eV (about 1%) in a stack on Si that is 12 Å wide, and a Si vacancy's by 0.18 eV (about 5%) in one of 11 Å. The search for forms had one round unless the method says two, and it can miss a lower one, above all in a glass. After one round, a harder search put some charge over 0.1 eV lower in r²SCAN in 18 of 70 random defects, by 0.55 eV on average (19% of those formation energies) and up to 1.3. After two, a third round did so in 8 of 50 others, by 0.47 eV on average (23% of those formation energies) and up to 1.0. A state with fewer than two unpaired electrons had our DFT code's light search for lower electronic states, and its standard one lowered none of 180 such states. In 139 defects, VASP's r²SCAN levels on the same structures differed by 0.02 eV on average (0.8% of the first layer's HSE06 gap). In 73 cases drawn at random, a wider search from another seed found a passivated form over 0.1 eV lower in r²SCAN for 21, by up to 3.44 eV (74% of its binding energy). In 69 cases, VASP's r²SCAN binding energy on the same structures differed by 0.03 eV on average (0.5%).", "notes": ["In HSE06's charge +3 the passivant has left the vacancy's neighbours, and bonds only to O117. The vacancy has itself moved or spread, so that charge's energies and levels include a rearrangement, which the bare defect's may lack. ", "In HSE06's charge +2 the passivant has left the vacancy's neighbours, and bonds only to O82. The vacancy has itself moved or spread, so that charge's energies and levels include a rearrangement, which the bare defect's may lack. ", "In HSE06's charge +1 the passivated vacancy has moved or spread, by the test that the bare one has. Such a charge's energies and levels include that rearrangement.", "The lone interstitial: In HSE06's charge +1 it brings the new bonds Zr9–O237 and O90–H251. In HSE06's charge −1 it brings the new bonds Zr5–H251, Zr6–H251, Zr19–O234 and O109–Al170.", "Where a charge has rebonded, that goes into its binding and reaction energies too.", "Bare: In HSE06's charge +2 and +1 every held start rebonded, so that the defect left the site at which it was made, or spread into the glass. A level to a charge that stayed includes that rearrangement, which needn't be undone when the carrier returns.", "Bare: In r²SCAN charge 0 lies 0.98 eV lower, by its relaxation alone, once the defect has moved to a site nearby, which isn't counted here.", "Bare: In charge −2 the atoms ended in different forms in HSE06 and r²SCAN, so part of their difference is one of structure.", "Bare: No vacancy was annealed. An ionic glass can close up around an ionised one, so charge +2 may reach lower forms, which would raise its levels. In two bulk cells of amorphous IGZO, anneals gained 0.5 to 0.9 eV, though much of that may have been the glass's own ageing.", "Bare: A level within about 1 eV of an edge of amorphous Al₂O₃ may be that of a carrier which the glass traps by itself, beside the defect.", "Bare: At a level outside the gap of amorphous ZrO₂, one of the two charges would in time give its carrier to those bands. It stays at the defect here, since this thin cell's gap is wider or its own atoms hold it.", "With the passivant: In r²SCAN charge +2 lies 0.47 eV lower, by its relaxation alone, once the defect has moved to a site nearby, which isn't counted here.", "With the passivant: In HSE06 these atoms have left their sites in the clean stack, by up to 2.9 Å: in charge +3 and +2, O50; in charge +1, H251 and O50. The energies and levels of such a charge include that rearrangement.", "With the passivant: In HSE06's charge +1 the stack has rebonded well beyond the defect, and an atom over 5 Å away has moved by over 1 Å. Its energy and levels include that rearrangement.", "With the passivant: A level within about 1 eV of an edge of amorphous Al₂O₃ may be that of a carrier which the glass traps by itself, beside the defect."], "conventions": "Edges, levels and orbitals count from each functional's own valence edge of amorphous ZrO₂, where that layer comes nearest to the bare defect, though a lone interstitial inside that layer counts from the edge at its own place. A built-in field makes that edge vary with depth, which moves any energy that changes the charge. A binding energy is what it takes to remove the passivant, and a reaction energy is negative where passivation gives energy off. An energy at an edge or at mid-gap has the Fermi level there in amorphous ZrO₂, and each defect in its lowest held charge. Atoms keep their numbers in the clean stack, added ones follow those, and z runs across the layers. Each near atom is at its periodic image nearest the defect, so a bond may cross the cell's edge. An IAO charge is an atom's charge in our DFT code's intrinsic atomic orbitals.", "band_edges_eV": {"HSE06": {"amorphous ZrO₂": {"valence": 0.0, "conduction": 5.06}, "amorphous Al₂O₃": {"valence": -0.05, "conduction": 5.39}}, "HISS": {"amorphous ZrO₂": {"valence": 0.0, "conduction": 5.85}, "amorphous Al₂O₃": {"valence": -0.12, "conduction": 6.39}}, "TASK": {"amorphous ZrO₂": {"valence": 0.0, "conduction": 4.67}, "amorphous Al₂O₃": {"valence": 0.03, "conduction": 6.14}}, "r²SCAN": {"amorphous ZrO₂": {"valence": 0.0, "conduction": 3.99}, "amorphous Al₂O₃": {"valence": 0.04, "conduction": 4.41}}}, "binding_energy_eV": {"against a free H atom": {"with both in charge +2": {"HSE06": 0.37, "HISS": 0.21, "r²SCAN": 0.6}, "with both in charge +1": {"HSE06": 2.21, "HISS": 2.3, "r²SCAN": 2.3}, "with both in charge 0": {"HSE06": 3.43, "HISS": 3.57, "r²SCAN": 3.58}, "with both in charge −1": {"HSE06": 3.16, "HISS": 3.18, "r²SCAN": 3.29}, "at the valence edge": {"HSE06": 5.11, "HISS": 5.71, "r²SCAN": 4.5}, "at mid-gap": {"HSE06": 2.57, "HISS": 2.79, "r²SCAN": 2.5}, "at the conduction edge": {"HSE06": 3.16, "HISS": 3.15, "r²SCAN": 2.86}}, "against interstitial H, as found at one place 5.8 Å into the amorphous ZrO₂": {"at the valence edge, where HSE06 gives that the charge +1": {"HSE06": -0.8}, "at mid-gap, where HSE06 gives that the charge +1": {"HSE06": -0.8}, "at the conduction edge, where HSE06 gives that the charge −1": {"HSE06": 0.2, "r²SCAN": 0.05}}}, "reaction_energy_at_mid-gap_eV": {"exchanging atoms with H₂ molecules": {"HSE06": -0.31, "HISS": -0.53, "r²SCAN": -0.17}}, "effect on the gap of amorphous ZrO₂": {"bare, it has a deep level in the gap, with a charge that has rebonded; with the passivant, it has a deep level in the gap, but in charge +3 the passivant has left the vacancy": ["HSE06", "HISS", "TASK", "r²SCAN"]}, "lowest_held_charges_as_the_Fermi_level_rises_through_that_gap": {"bare": {"HSE06": ["+2", "+1", "−1"], "HISS": ["+2", "+1", "−1", "−2"], "TASK": ["+2", "+1"], "r²SCAN": ["+2", "+1"]}, "passivated": {"HSE06": ["+3", "+1", "0", "−1"], "HISS": ["+3", "+1", "0", "−1"], "TASK": ["+3", "+1", "0", "−1"], "r²SCAN": ["+3", "+1", "0", "−1"]}}, "charge_transition_levels_eV": {"bare": {"+2/+1": {"HSE06": 4.51, "HISS": 5.09, "TASK": 4.01, "r²SCAN": 3.65}, "+1/0, which are never the lowest together in HSE06": {"HSE06": 5.44, "HISS": 6.2, "TASK": 5.38, "r²SCAN": 4.76}, "+1/−1": {"HSE06": 4.91, "HISS": 5.6, "TASK": 4.73, "r²SCAN": 4.21}, "0/−1, which are never the lowest together in HSE06": {"HSE06": 4.38, "HISS": 4.99, "TASK": 4.07, "r²SCAN": 3.66}, "−1/−2": {"HSE06": 5.08, "HISS": 5.82, "TASK": 4.6, "r²SCAN": 4.25}}, "passivated": {"+3/+2, which are never the lowest together in HSE06": {"HSE06": 4.74, "HISS": 5.5, "TASK": 4.18, "r²SCAN": 3.9}, "+3/+1": {"HSE06": 3.7, "HISS": 4.26, "TASK": 3.28, "r²SCAN": 2.92}, "+2/+1, which are never the lowest together in HSE06": {"HSE06": 2.66, "HISS": 3.01, "TASK": 2.37, "r²SCAN": 1.95}, "+1/0": {"HSE06": 4.22, "HISS": 4.92, "TASK": 3.63, "r²SCAN": 3.48}, "0/−1": {"HSE06": 4.65, "HISS": 5.38, "TASK": 4.41, "r²SCAN": 3.95}}}, "agreement_of_the_functionals": {"spread_of_the_binding_energy_at_mid-gap": "0.29 eV, or 11% of HSE06's binding energy", "all_give_the_reaction_with_the_elements_one_sign": true}, "bare_at_mid-gap_in_HSE06": [{"charge": "+2", "net_spin_moment_mu_B": 0, "atoms": [{"atom": "Al123", "bonds_angstrom": {"O188": 1.828, "O100": 1.83, "O50": 1.86, "O116": 1.931, "O201": 2.031}, "iao_charge": 1.27, "iao_charge_in_the_clean_stack": 1.26}, {"atom": "Zr15", "bonds_angstrom": {"O103": 1.975, "O179": 1.991, "O44": 2.006, "O50": 2.091, "O226": 2.244, "O66": 2.79}, "iao_charge": 1.62, "iao_charge_in_the_clean_stack": 1.63}, {"atom": "Zr2", "bonds_angstrom": {"O48": 1.981, "O210": 2.037, "O226": 2.041, "O247": 2.042, "O50": 2.142}, "iao_charge": 1.64, "iao_charge_in_the_clean_stack": 1.62}, {"atom": "Zr17", "bonds_angstrom": {"O197": 2.002, "O201": 2.012, "O85": 2.07, "O210": 2.109, "O81": 2.243, "O93": 2.767}, "iao_charge": 1.71, "iao_charge_in_the_clean_stack": 1.7}, {"atom": "O50", "bonds_angstrom": {"Al123": 1.86, "Zr15": 2.091, "Zr2": 2.142}, "bond_angles_degrees": [101.3, 115.5, 141.8], "iao_charge": -0.84, "iao_charge_in_the_clean_stack": -0.82}, {"atom": "Zr36", "bonds_angstrom": {"O47": 2.044, "O51": 2.069, "O89": 2.091, "O184": 2.105, "O175": 2.11, "O75": 2.226}, "iao_charge": 1.61, "iao_charge_in_the_clean_stack": 1.62}, {"atom": "O237", "bonds_angstrom": {"Zr29": 2.099, "Zr14": 2.25, "Zr9": 2.264}, "bond_angles_degrees": [100.3, 104.9, 135.7], "iao_charge": -0.86, "iao_charge_in_the_clean_stack": -0.89}, {"atom": "Zr40", "bonds_angstrom": {"O90": 1.946, "O104": 2.037, "O89": 2.153, "O179": 2.208, "O47": 2.235, "O226": 2.337, "O111": 2.654}, "iao_charge": 1.61, "iao_charge_in_the_clean_stack": 1.64}], "distances_across_the_defect_angstrom": {"Zr15–Zr2": 3.27, "Al123–Zr2": 3.39, "Al123–Zr15": 3.73}, "new_bonds_angstrom": {"Zr9–O237": 2.26, "Zr22–O53": 2.47, "Zr40–O111": 2.65, "O50–Al123": 1.86}, "broken_bonds_angstrom": {"Zr17–O50": 3.31, "Zr36–O237": 3.09, "Zr40–O50": 4.63, "O86–Al161": 2.73}, "largest_move_of_a_host_atom_angstrom": {"within 5 Å": 2.28, "beyond": 0.54}, "included_correction_for_periodic_images_eV": 0.18}], "passivated_in_HSE06": [{"charge": "+3", "net_spin_moment_mu_B": 0, "atoms": [{"atom": "H251", "bonds_angstrom": {"O117": 0.966}, "iao_charge": 0.38}, {"atom": "Zr13", "bonds_angstrom": {"O88": 1.999, "O118": 2.072, "O216": 2.083, "O74": 2.104, "O66": 2.172, "O83": 2.189}, "iao_charge": 1.66, "iao_charge_in_the_clean_stack": 1.67}, {"atom": "O44", "bonds_angstrom": {"Al156": 1.721, "Zr15": 1.927, "Zr27": 2.199}, "bond_angles_degrees": [113.1, 117.2, 129.7], "iao_charge": -0.79, "iao_charge_in_the_clean_stack": -0.84}, {"atom": "Zr17", "bonds_angstrom": {"O201": 2.045, "O197": 2.052, "O85": 2.06, "O210": 2.115, "O81": 2.288, "O50": 2.684}, "iao_charge": 1.73, "iao_charge_in_the_clean_stack": 1.7}, {"atom": "O93", "bonds_angstrom": {"Zr23": 2.038, "Zr12": 2.166, "Zr27": 2.182}, "bond_angles_degrees": [102.3, 118.1, 120.1], "iao_charge": -0.79, "iao_charge_in_the_clean_stack": -0.81}, {"atom": "Zr22", "bonds_angstrom": {"O41": 1.99, "O64": 2.018, "O244": 2.03, "O83": 2.083, "O94": 2.219, "O88": 2.287}, "iao_charge": 1.64, "iao_charge_in_the_clean_stack": 1.67}, {"atom": "O82", "bonds_angstrom": {"Al131": 1.769, "Zr8": 2.143, "Zr2": 2.4}, "bond_angles_degrees": [93.8, 102.9, 130.3], "iao_charge": -0.91, "iao_charge_in_the_clean_stack": -0.86}, {"atom": "O117", "bonds_angstrom": {"H251": 0.966, "Al148": 1.894, "Zr27": 2.25}, "bond_angles_degrees": [103.8, 104.2, 109.2], "iao_charge": -0.81, "iao_charge_in_the_clean_stack": -0.8}], "new_bonds_angstrom": {"Zr2–O82": 2.4, "Zr19–O215": 2.26, "Zr22–O83": 2.08, "Zr22–O88": 2.29, "Zr22–O94": 2.22, "Zr31–O103": 2.76, "Zr40–O111": 2.13, "O50–Al123": 1.91, "O117–H251": 0.97}, "broken_bonds_angstrom": {"Zr13–O44": 3.48, "Zr17–O93": 3.04, "Zr22–O82": 3.55, "Zr22–O117": 3.16, "Zr27–O192": 3.2, "Zr33–O215": 3.21, "Zr40–O50": 4.78, "Zr40–O179": 3.27, "O86–Al161": 2.58, "O88–Al124": 3.1, "O96–Al146": 2.68}, "largest_move_of_a_host_atom_angstrom": {"within 5 Å": 1.88, "beyond": 0.87}, "included_correction_for_periodic_images_eV": 0.45, "near_atoms_angstrom": {"O50": [-0.43, 0.6, -0.55], "Al123": [-0.68, 0.67, 1.34], "O116": [1.09, -0.07, 1.94], "Zr2": [1.37, 1.27, -1.47], "O82": [1.7, -1.1, -1.47], "Zr15": [-1.17, -0.48, -2.27], "O100": [0.12, 2.28, 1.63], "O245": [-2.41, -1.12, 0.9], "O201": [-2.39, 1.53, 0.77], "O44": [-1.47, -2.23, -1.52], "O247": [3.01, 0.73, -0.28], "O188": [-1.26, -0.1, 2.89], "Al131": [3.0, -1.04, -0.28], "H251": [0.74, -3.01, -0.78], "O226": [0.46, 0.55, -3.22], "O210": [0.23, 3.04, -1.35], "Zr17": [-1.7, 2.97, -0.51], "Al156": [-2.22, -2.67, -0.03], "O208": [-1.03, -3.11, 1.24], "Al158": [-3.53, 0.18, 0.45], "O66": [-3.65, -0.11, -1.29], "O117": [0.57, -3.95, -0.95], "Zr8": [1.75, -1.58, -3.56], "O85": [-2.7, 2.5, -2.25], "Al148": [-0.47, -4.66, 0.46], "O81": [-1.15, 4.57, 1.03], "O88": [4.33, -1.92, -1.03], "Zr27": [-0.83, -3.96, -2.71], "O74": [-3.91, -2.94, -0.49], "O244": [3.26, -3.83, 0.45], "O197": [-3.29, 4.19, -0.05], "Zr12": [1.14, 4.3, -2.97], "O41": [2.93, -3.22, -3.17], "Zr13": [-4.89, -1.77, -1.94], "O93": [-0.94, 4.86, -2.77], "Zr22": [3.68, -4.05, -1.53], "O118": [5.33, -0.12, -2.92], "Zr23": [-2.36, 4.0, -3.96], "O64": [2.8, 5.17, -1.9], "O216": [-4.52, -2.17, -3.95], "O83": [-5.39, -3.87, -2.29], "O94": [4.99, 5.49, -0.48]}}, {"charge": "+2", "net_spin_moment_mu_B": 1, "atoms": [{"atom": "H251", "bonds_angstrom": {"O82": 0.972}, "iao_charge": 0.4}, {"atom": "Zr27", "bonds_angstrom": {"O215": 2.134, "O117": 2.149, "O53": 2.197, "O44": 2.22, "O93": 2.244, "O103": 2.336, "O110": 2.339}, "iao_charge": 1.48, "iao_charge_in_the_clean_stack": 1.65}, {"atom": "Zr13", "bonds_angstrom": {"O88": 1.928, "O83": 2.053, "O74": 2.071, "O118": 2.117, "O216": 2.183, "O66": 2.327}, "iao_charge": 1.63, "iao_charge_in_the_clean_stack": 1.67}, {"atom": "O44", "bonds_angstrom": {"Al156": 1.747, "Zr15": 1.965, "Zr27": 2.22}, "bond_angles_degrees": [107.3, 118.5, 124.9], "iao_charge": -0.8, "iao_charge_in_the_clean_stack": -0.84}, {"atom": "Zr17", "bonds_angstrom": {"O197": 1.992, "O201": 2.035, "O85": 2.055, "O210": 2.151, "O81": 2.285, "O50": 2.684}, "iao_charge": 1.7, "iao_charge_in_the_clean_stack": 1.7}, {"atom": "O93", "bonds_angstrom": {"Zr23": 2.009, "Zr12": 2.124, "Zr27": 2.244}, "bond_angles_degrees": [104.5, 124.2, 124.6], "iao_charge": -0.78, "iao_charge_in_the_clean_stack": -0.81}, {"atom": "O192", "bonds_angstrom": {"Zr39": 2.001, "Zr23": 2.1, "Zr19": 2.138}, "bond_angles_degrees": [103.0, 103.4, 152.0], "iao_charge": -0.75, "iao_charge_in_the_clean_stack": -0.81}, {"atom": "Zr33", "bonds_angstrom": {"O97": 1.995, "O58": 2.008, "O59": 2.01, "O246": 2.054, "O70": 2.099}, "iao_charge": 1.61, "iao_charge_in_the_clean_stack": 1.64}], "new_bonds_angstrom": {"Zr4–O234": 2.54, "Zr8–O90": 2.82, "Zr19–O215": 2.21, "Zr22–O53": 2.36, "Zr29–O179": 2.68, "Zr31–O103": 2.33, "Zr40–O111": 2.06, "O50–Al123": 1.89, "O82–H251": 0.97}, "broken_bonds_angstrom": {"Zr13–O44": 3.86, "Zr17–O93": 3.33, "Zr27–O192": 3.38, "Zr33–O215": 3.23, "Zr40–O50": 4.9, "Zr40–O179": 3.4, "O86–Al161": 2.55, "O88–Al124": 2.92, "O96–Al146": 2.74}, "largest_move_of_a_host_atom_angstrom": {"within 5 Å": 1.9, "beyond": 0.75}, "hirshfeld_spins": {"Zr27": 0.35, "Zr8": 0.19, "Zr22": 0.17}, "hyperfine_couplings_MHz": [{"atom": "Zr8", "isotope": "Zr-91", "isotropic": -15.5, "principal_values": [-35.5, -10.0, -1.1]}, {"atom": "Zr27", "isotope": "Zr-91", "isotropic": 14.6, "principal_values": [-7.7, 23.5, 27.9]}, {"atom": "Zr22", "isotope": "Zr-91", "isotropic": 18.0, "principal_values": [9.3, 19.6, 25.2]}, {"atom": "O53", "isotope": "O-17", "isotropic": -11.9, "principal_values": [-23.2, -6.6, -5.9]}], "localised_orbitals": [{"eV": 3.13, "spin": "up", "filling": 1.0, "share_on_the_near_atoms": 0.74, "largest_shares": {"Zr27": 0.29, "Zr8": 0.15, "Zr22": 0.12, "O53": 0.08}}], "included_correction_for_periodic_images_eV": 0.19}, {"charge": "+1", "net_spin_moment_mu_B": 0, "atoms": [{"atom": "H251", "bonds_angstrom": {"Al131": 1.637, "Zr22": 2.076}, "bond_angles_degrees": [102.6], "iao_charge": -0.24}, {"atom": "Zr4", "bonds_angstrom": {"O77": 1.984, "O53": 2.116, "O41": 2.121, "O250": 2.126, "O54": 2.159, "O246": 2.344, "O234": 2.81}, "iao_charge": 1.62, "iao_charge_in_the_clean_stack": 1.61}, {"atom": "O114", "bonds_angstrom": {"Zr21": 2.096, "Zr1": 2.208, "Zr7": 2.304}, "bond_angles_degrees": [94.3, 96.3, 108.9], "iao_charge": -0.85, "iao_charge_in_the_clean_stack": -0.87}, {"atom": "Zr13", "bonds_angstrom": {"O88": 1.973, "O83": 2.038, "O74": 2.073, "O118": 2.103, "O216": 2.188, "O66": 2.4}, "iao_charge": 1.64, "iao_charge_in_the_clean_stack": 1.67}, {"atom": "O44", "bonds_angstrom": {"Al156": 1.734, "Zr15": 1.944, "Zr27": 2.193}, "bond_angles_degrees": [108.7, 122.5, 126.6], "iao_charge": -0.78, "iao_charge_in_the_clean_stack": -0.84}, {"atom": "Zr17", "bonds_angstrom": {"O197": 2.002, "O85": 2.059, "O201": 2.065, "O210": 2.113, "O81": 2.373, "O50": 2.597, "O100": 2.814}, "iao_charge": 1.71, "iao_charge_in_the_clean_stack": 1.7}, {"atom": "O93", "bonds_angstrom": {"Zr23": 2.011, "Zr12": 2.158, "Zr27": 2.193}, "bond_angles_degrees": [103.0, 120.7, 121.6], "iao_charge": -0.78, "iao_charge_in_the_clean_stack": -0.81}, {"atom": "Zr22", "bonds_angstrom": {"O244": 2.003, "O41": 2.032, "O117": 2.035, "O64": 2.039, "H251": 2.076, "O88": 2.486}, "iao_charge": 1.64, "iao_charge_in_the_clean_stack": 1.67}], "new_bonds_angstrom": {"Zr2–O82": 2.1, "Zr8–O90": 2.51, "Zr17–O100": 2.81, "Zr19–O215": 2.24, "Zr22–O88": 2.49, "Zr22–H251": 2.08, "Zr29–O179": 2.59, "Zr31–O103": 2.4, "Zr40–O111": 2.13, "O50–Al123": 1.91, "O115–Al126": 1.99, "Al131–H251": 1.64, "Al140–O191": 1.86}, "broken_bonds_angstrom": {"Zr4–O114": 2.84, "Zr13–O44": 3.76, "Zr17–O93": 3.1, "Zr22–O82": 3.26, "Zr27–O192": 3.25, "Zr33–O215": 3.2, "Zr40–O50": 4.77, "Zr40–O179": 3.3, "O78–Al140": 3.18, "O86–Al161": 2.57, "O88–Al124": 3.07, "O96–Al146": 2.91, "Al134–O191": 2.79}, "largest_move_of_a_host_atom_angstrom": {"within 5 Å": 1.83, "beyond": 1.04}, "localised_orbitals": [{"eV": -0.03, "spin": "both", "filling": 1.0, "share_on_the_near_atoms": 0.8, "largest_shares": {"H251": 0.36, "O82": 0.13, "O117": 0.1, "O244": 0.07}}], "included_correction_for_periodic_images_eV": 0.07}, {"charge": "0", "net_spin_moment_mu_B": 1, "atoms": [{"atom": "H251", "bonds_angstrom": {"Al123": 1.751, "Zr2": 2.154, "Zr15": 2.436}, "bond_angles_degrees": [83.9, 114.3, 134.3], "iao_charge": -0.27}, {"atom": "Zr2", "bonds_angstrom": {"O48": 2.064, "O210": 2.095, "O247": 2.149, "H251": 2.154, "O50": 2.177, "O226": 2.227}, "iao_charge": 1.38, "iao_charge_in_the_clean_stack": 1.62}, {"atom": "Zr15", "bonds_angstrom": {"O179": 1.984, "O50": 2.014, "O44": 2.074, "O103": 2.103, "O226": 2.273, "H251": 2.436}, "iao_charge": 1.47, "iao_charge_in_the_clean_stack": 1.63}, {"atom": "Zr40", "bonds_angstrom": {"O90": 1.999, "O104": 2.053, "O47": 2.172, "O89": 2.198, "O179": 2.209, "O226": 2.216, "O111": 2.73}, "iao_charge": 1.63, "iao_charge_in_the_clean_stack": 1.64}, {"atom": "O50", "bonds_angstrom": {"Zr15": 2.014, "Zr17": 2.068, "Zr2": 2.177}, "bond_angles_degrees": [94.4, 103.7, 150.4], "iao_charge": -0.75, "iao_charge_in_the_clean_stack": -0.82}], "new_bonds_angstrom": {"Zr2–H251": 2.15, "Zr15–H251": 2.44, "Al123–H251": 1.75}, "broken_bonds_angstrom": {"Zr40–O50": 3.27}, "largest_move_of_a_host_atom_angstrom": {"within 5 Å": 0.4, "beyond": 0.2}, "hirshfeld_spins": {"Zr2": 0.43, "Zr15": 0.26}, "hyperfine_couplings_MHz": [{"atom": "Zr2", "isotope": "Zr-91", "isotropic": 56.1, "principal_values": [30.7, 52.7, 84.9]}, {"atom": "H251", "isotope": "H-1", "isotropic": -41.9, "principal_values": [-54.5, -42.1, -29.0]}, {"atom": "Al123", "isotope": "Al-27", "isotropic": 47.5, "principal_values": [44.1, 44.3, 54.3]}, {"atom": "Zr15", "isotope": "Zr-91", "isotropic": 4.8, "principal_values": [-16.8, 10.0, 21.3]}], "localised_orbitals": [{"eV": 3.47, "spin": "up", "filling": 1.0, "share_on_the_near_atoms": 0.84, "largest_shares": {"Zr2": 0.33, "Zr15": 0.19, "H251": 0.12, "O226": 0.06}}], "included_correction_for_periodic_images_eV": 0.0}, {"charge": "−1", "net_spin_moment_mu_B": 0, "atoms": [{"atom": "H251", "bonds_angstrom": {"Al123": 1.861, "Zr2": 2.062, "Zr15": 2.272}, "bond_angles_degrees": [87.4, 104.5, 134.5], "iao_charge": -0.24}, {"atom": "Zr40", "bonds_angstrom": {"O90": 2.021, "O104": 2.06, "O226": 2.157, "O47": 2.178, "O179": 2.179, "O89": 2.21}, "iao_charge": 1.62, "iao_charge_in_the_clean_stack": 1.64}, {"atom": "O50", "bonds_angstrom": {"Zr15": 2.014, "Zr17": 2.041, "Zr2": 2.177}, "bond_angles_degrees": [91.3, 100.2, 149.9], "iao_charge": -0.73, "iao_charge_in_the_clean_stack": -0.82}], "new_bonds_angstrom": {"Zr2–H251": 2.06, "Zr15–H251": 2.27, "Al123–H251": 1.86}, "broken_bonds_angstrom": {"Zr40–O50": 3.19}, "largest_move_of_a_host_atom_angstrom": {"within 5 Å": 0.36, "beyond": 0.23}, "localised_orbitals": [{"eV": 4.08, "spin": "both", "filling": 1.0, "share_on_the_near_atoms": 0.81, "largest_shares": {"Zr2": 0.31, "Zr15": 0.15, "H251": 0.13, "Al123": 0.06}}], "included_correction_for_periodic_images_eV": 0.04}], "hydrogen's_vibrations_in_r²SCAN": {"charge": "+3", "stretches_with_only_that_bond's_atoms_moving_per_cm": [{"bond": "O117–H251", "length_angstrom": 0.971, "with_H": {"harmonic": 3641, "anharmonic_fundamental": 3442}, "with_D": {"harmonic": 2651, "anharmonic_fundamental": 2545}}], "harmonic_modes_of_its_H_with_all_other_atoms_held_per_cm": [674, 829, 3536], "their_zero_point_energy_eV": {"H": 0.312, "D": 0.221}}, "higher_forms_with_the_passivant": {"charge +3": {"r²SCAN": [{"eV_higher": 0.56, "net_spin_moment_mu_B": 0, "new_bonds_angstrom": {"Zr4–O234": 2.46, "Zr19–O215": 2.26, "Zr22–O53": 2.33, "Zr22–O88": 2.56, "Zr29–O179": 2.76, "Zr31–O103": 2.61, "Zr40–O111": 2.1, "O50–Al123": 1.91, "O117–H251": 0.98}, "broken_bonds_angstrom": {"Zr13–O44": 3.61, "Zr17–O93": 3.41, "Zr27–O192": 3.2, "Zr33–O215": 3.09, "Zr40–O50": 4.84, "Zr40–O179": 3.37, "O86–Al161": 2.52, "O88–Al124": 2.97, "O96–Al146": 2.69}}, {"net_spin_moment_mu_B": 0, "new_bonds_angstrom": {"Zr4–O234": 2.5, "Zr19–O215": 2.24, "Zr22–O53": 2.44, "Zr22–O88": 2.72, "Zr29–O179": 2.72, "Zr31–O103": 2.59, "Zr40–O111": 2.08, "O50–Al123": 1.9, "O82–H251": 0.98}, "broken_bonds_angstrom": {"Zr13–O44": 3.83, "Zr17–O93": 3.33, "Zr27–O192": 3.28, "Zr33–O215": 3.23, "Zr40–O50": 4.85, "Zr40–O179": 3.37, "O86–Al161": 2.54, "O88–Al124": 3.03, "O96–Al146": 2.71}}, {"eV_higher": 0.66, "net_spin_moment_mu_B": 0, "new_bonds_angstrom": {"Zr4–O234": 2.51, "Zr19–O215": 2.25, "Zr22–O53": 2.39, "Zr31–O103": 2.75, "Zr40–O111": 2.1, "O50–Al123": 1.88, "O115–Al126": 2.23, "O208–H251": 0.97}, "broken_bonds_angstrom": {"Zr13–O44": 3.56, "Zr17–O93": 3.41, "Zr27–O192": 3.26, "Zr33–O215": 3.08, "Zr40–O50": 4.87, "Zr40–O179": 3.31, "O86–Al161": 2.54, "O88–Al124": 2.76, "O96–Al146": 2.62, "Al159–O208": 2.73}}, {"eV_higher": 0.96, "net_spin_moment_mu_B": 0, "new_bonds_angstrom": {"Zr8–O90": 2.29, "Zr9–O237": 2.35, "Zr15–O245": 2.59, "Zr17–O100": 2.82, "Zr22–O53": 2.17, "Zr40–O111": 2.48, "O41–Al131": 1.97, "O50–Al123": 1.91, "O82–H251": 0.96, "O115–Al126": 2.29, "Al123–O245": 1.92, "Al158–O238": 1.86}, "broken_bonds_angstrom": {"Zr4–O41": 4.03, "Zr8–O82": 3.41, "Zr17–O93": 3.45, "Zr28–O90": 3.1, "Zr40–O50": 4.35, "O86–Al161": 2.68, "O96–Al146": 2.46, "Al158–O245": 3.07}}]}, "charge +2": {"r²SCAN": [{"eV_higher": 0.23, "net_spin_moment_mu_B": 1, "new_bonds_angstrom": {"Zr4–O234": 2.47, "Zr17–O100": 2.83, "Zr19–O215": 2.25, "Zr22–O53": 2.28, "Zr29–O179": 2.6, "Zr31–O103": 2.34, "Zr40–O111": 2.1, "O50–Al123": 1.9, "O117–H251": 0.98}, "broken_bonds_angstrom": {"Zr13–O44": 3.64, "Zr17–O93": 3.38, "Zr27–O192": 3.35, "Zr33–O215": 3.05, "Zr40–O50": 4.85, "Zr40–O179": 3.41, "O86–Al161": 2.49, "O88–Al124": 2.83, "O96–Al146": 2.68}}, {"eV_higher": 0.49, "net_spin_moment_mu_B": 1, "new_bonds_angstrom": {"Zr4–O234": 2.49, "Zr19–O215": 2.23, "Zr22–O53": 2.39, "Zr22–O88": 2.78, "Zr29–O179": 2.79, "Zr31–O103": 2.55, "Zr40–O111": 2.1, "O50–Al123": 1.86, "O115–Al126": 2.16, "O116–Al131": 1.93, "O116–H251": 0.98, "O119–Al149": 2.05, "Al123–O245": 2.12}, "broken_bonds_angstrom": {"Zr13–O44": 3.67, "Zr17–O93": 3.24, "Zr27–O192": 3.26, "Zr33–O215": 3.1, "Zr40–O50": 4.78, "Zr40–O179": 3.33, "O88–Al124": 2.9, "O96–Al146": 2.75, "O116–Al123": 3.05, "O116–Al152": 3.49, "Al128–O241": 2.35}}, {"eV_higher": 0.75, "net_spin_moment_mu_B": 1, "new_bonds_angstrom": {"Zr4–O234": 2.53, "Zr19–O215": 2.25, "Zr22–O53": 2.34, "Zr31–O103": 2.68, "Zr40–O111": 2.12, "O50–Al123": 1.9, "O115–Al126": 2.29}, "broken_bonds_angstrom": {"Zr13–O44": 3.41, "Zr17–O93": 3.32, "Zr27–O192": 3.21, "Zr33–O215": 3.04, "Zr40–O50": 4.83, "Zr40–O179": 3.28, "O86–Al161": 2.53, "O88–Al124": 2.7, "O96–Al146": 2.63}}, {"eV_higher": 0.81, "net_spin_moment_mu_B": 1, "new_bonds_angstrom": {"Zr8–O90": 2.68, "Zr15–O245": 2.67, "Zr19–O215": 2.46, "Zr22–O53": 2.31, "Zr40–O111": 2.56, "O50–Al123": 1.9, "O82–H251": 1.02, "O115–Al126": 2.19, "Al123–O245": 1.91, "Al158–O238": 1.85}, "broken_bonds_angstrom": {"Zr17–O93": 3.2, "Zr27–O192": 2.88, "Zr40–O50": 4.38, "O86–Al161": 2.59, "O88–Al124": 2.69, "O96–Al146": 2.73, "O116–Al123": 2.43, "Al158–O245": 2.89}}, {"eV_higher": 1.39, "net_spin_moment_mu_B": 1, "new_bonds_angstrom": {"Zr2–O82": 2.37, "Zr4–O234": 2.54, "Zr17–O100": 2.72, "Zr19–O215": 2.27, "Zr22–O53": 2.35, "Zr29–O179": 2.53, "Zr31–O103": 2.52, "Zr40–O111": 2.13, "O50–Al123": 1.91, "O115–Al126": 2.01, "Al140–O191": 1.87}, "broken_bonds_angstrom": {"Zr13–O44": 3.53, "Zr17–O93": 3.25, "Zr22–O82": 3.05, "Zr27–O192": 3.25, "Zr33–O215": 3.05, "Zr40–O50": 4.8, "Zr40–O179": 3.31, "O78–Al140": 3.07, "O86–Al161": 2.54, "O88–Al124": 2.81, "O96–Al146": 2.9, "Al134–O191": 2.77}}]}, "charge +1": {"r²SCAN": [{"eV_higher": 0.04, "net_spin_moment_mu_B": 0, "new_bonds_angstrom": {"Zr2–H251": 2.3, "Zr15–H251": 2.47, "Zr40–O111": 2.61, "Al123–H251": 1.76}, "broken_bonds_angstrom": {"Zr40–O50": 3.29}}, {"eV_higher": 0.12, "net_spin_moment_mu_B": 0, "new_bonds_angstrom": {"Zr2–H251": 2.12, "Zr15–H251": 1.98, "Zr22–O53": 2.38, "Zr40–O111": 2.64, "O50–Al123": 1.93}, "broken_bonds_angstrom": {"Zr17–O93": 3.06, "Zr40–O50": 4.45}}, {"eV_higher": 1.52, "net_spin_moment_mu_B": 0, "new_bonds_angstrom": {"Zr4–O234": 2.47, "Zr19–O215": 2.2, "Zr22–O53": 2.36, "Zr29–O179": 2.59, "Zr31–O103": 2.24, "Zr40–O111": 2.09, "O50–Al123": 1.89, "O82–H251": 0.98}, "broken_bonds_angstrom": {"Zr13–O44": 3.84, "Zr17–O93": 3.29, "Zr27–O192": 3.46, "Zr33–O215": 3.14, "Zr40–O50": 4.86, "Zr40–O179": 3.43, "O88–Al124": 2.92, "O96–Al146": 2.61}}]}, "charge 0": {"r²SCAN": [{"eV_higher": 0.35, "net_spin_moment_mu_B": 1, "new_bonds_angstrom": {"Zr2–H251": 2.08, "Zr15–O245": 2.48, "Zr15–H251": 2.0, "Zr19–O215": 2.44, "Zr22–O94": 2.75, "O50–Al123": 1.93, "O115–Al126": 2.18, "Al123–O245": 1.9, "Al133–O232": 2.08, "Al158–O238": 1.85}, "broken_bonds_angstrom": {"Zr15–O66": 2.94, "Zr27–O192": 3.1, "Zr33–O215": 2.85, "Zr40–O50": 4.21, "O86–Al161": 2.67, "O116–Al123": 2.72, "Al158–O245": 3.25}}, {"eV_higher": 0.42, "net_spin_moment_mu_B": 1, "new_bonds_angstrom": {"Zr2–H251": 2.11, "Zr15–H251": 1.99, "Zr22–O53": 2.43, "O50–Al123": 1.88}, "broken_bonds_angstrom": {"Zr17–O93": 3.06, "Zr40–O50": 4.42}}]}, "charge −1": {"r²SCAN": [{"eV_higher": 0.36, "net_spin_moment_mu_B": 0, "new_bonds_angstrom": {"Zr2–H251": 2.18, "Zr12–O117": 2.75, "Zr15–O85": 2.65, "Zr22–O103": 2.3, "Zr40–O111": 2.47, "Al123–H251": 1.66}, "broken_bonds_angstrom": {"Zr15–O103": 3.69, "Zr15–O226": 3.33, "Zr27–O44": 2.91, "Zr40–O50": 3.21}}, {"eV_higher": 0.49, "net_spin_moment_mu_B": 0, "new_bonds_angstrom": {"Zr2–H251": 2.18, "Zr15–H251": 1.99, "O50–Al123": 1.86}, "broken_bonds_angstrom": {"Zr40–O50": 4.27, "O116–Al123": 2.43}}, {"eV_higher": 2.89, "net_spin_moment_mu_B": 0, "new_bonds_angstrom": {"Zr29–O179": 2.68, "O50–H251": 0.98}, "broken_bonds_angstrom": {"Zr2–O50": 2.86, "Zr40–O179": 3.13}}]}}, "charges_tried_and_not_held_with_the_passivant": {"r²SCAN": {"+4": "the charge or a change of bonds went elsewhere in the stack"}}, "run_times": ["r²SCAN relaxation in our DFT code, 41 runs (249 to 251 atoms): 46 to 2,140 s each on 16 vCPUs (AMD EPYC, Intel Xeon, Intel Xeon 6975P-C).", "search of the defect's forms with the learned potential PET-MAD, 6 runs (249 to 251 atoms): 128 to 435 s each on 16 vCPUs (AMD EPYC, Intel Xeon).", "r²SCAN single point with a search for lower states in our DFT code, 10 runs (249 to 251 atoms): 138 to 1,437 s each on 16 vCPUs (AMD EPYC, Intel Xeon).", "r²SCAN rough single points on the proposed forms in our DFT code, 13 runs (249 to 251 atoms): 27 to 292 s each on 16 vCPUs (AMD EPYC, AMD EPYC 9755, Intel Xeon, Intel Xeon Platinum 8259CL).", "relaxations with a learned potential, and not DFT, 26 runs (249 to 251 atoms): 4 to 26 s each on one shared H100.", "HSE06 relaxation in our DFT code (250 atoms): 357 s on 16 vCPUs (AMD EPYC).", "HSE06 single point with a search for lower states in our DFT code (250 atoms): 613 s on 32 vCPUs (AMD EPYC).", "HSE06 relaxation in our DFT code, 17 runs (249 to 251 atoms): 16 to 46 s each on one H100.", "HSE06 single point with a search for lower states in our DFT code, 13 runs (249 to 251 atoms): 38 to 215 s each on one H100.", "HISS single point with a search for lower states in our DFT code, 10 runs (249 to 250 atoms): 53 to 119 s each on one H100.", "HISS single point with a search for lower states in our DFT code (250 atoms): 638 s on 32 vCPUs (AMD EPYC).", "TASK single point with a search for lower states in our DFT code, 10 runs (249 to 250 atoms): 14 to 34 s each on one H100.", "TASK single point with a search for lower states in our DFT code (250 atoms): 159 s on 16 vCPUs (AMD EPYC).", "r²SCAN relaxation in our DFT code, 65 runs (250 to 251 atoms): 11 to 48 s each on one H100.", "r²SCAN single point with a search for lower states in our DFT code, 8 runs (250 atoms): 13 to 31 s each on one H100.", "r²SCAN displacements of hydrogen in our DFT code (250 atoms): 444 s on 16 vCPUs (AMD EPYC)."]}